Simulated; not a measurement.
{"formula": "HgZr4S8", "space_group": "R-3m", "property": "electric field gradients and quadrupole couplings", "method": {"name": "r²SCAN+rVV10", "program": "dft", "known_error": "These runs use's own PAW data, which differ from the ground state's."}, "notes": ["The gradients are for atoms at rest. Vzz is the tensor's principal value of largest size. A coupling is the size of eQVzz/h, for the isotope's tabulated quadrupole moment Q (Stone, IAEA, INDC(NDS)-0833, 2021). A site's number counts its element's sites in the structure's order.", "Spin–orbit coupling is left out, which can move the gradients at and beside Hg. In our tests it moved some heavy elements' by next to nothing, and Bi's in Bi₂Se₃ by over half.", "We haven't compared a gradient at Hg with measurement, so the known error doesn't cover it."], "caution": "The crystal's structure or ground state is in some doubt; see the notes after the results.", "structure": {"cell": {"a": 7.339, "c": 23.946}, "sites": [["Hg", "3a", 0, 0, 0], ["Zr", "3b", 0, 0, 0.5], ["Zr", "9d", 0.5, 0, 0.5], ["S", "6c", 0, 0, 0.2272], ["S", "18h", 0.1664, 0.8336, 0.1061]], "relaxed_in": "r²SCAN+rVV10", "starting_structure": "a calculated one from the Alexandria database"}, "values": {"sites": {"Hg": {"Vzz_1e21_V_per_m2": -4.12, "asymmetry": 0.0, "Vzz_axis": "along c", "isotope": "201Hg", "quadrupole_coupling_size_MHz": 38.6, "highest_NQR_line_MHz": 19.3}, "Zr1": {"Vzz_1e21_V_per_m2": -0.36, "asymmetry": 0.0, "isotope": "91Zr", "quadrupole_coupling_size_MHz": 1.54, "highest_NQR_line_MHz": 0.463}, "Zr2": {"Vzz_1e21_V_per_m2": -0.82, "asymmetry": 0.33, "isotope": "91Zr", "quadrupole_coupling_size_MHz": 3.49, "highest_NQR_line_MHz": 1.02}, "S1": {"Vzz_1e21_V_per_m2": -0.25, "asymmetry": 0.0, "isotope": "33S", "quadrupole_coupling_size_MHz": 0.413, "highest_NQR_line_MHz": 0.207}, "S2": {"Vzz_1e21_V_per_m2": 0.94, "asymmetry": 0.03, "isotope": "33S", "quadrupole_coupling_size_MHz": 1.58, "highest_NQR_line_MHz": 0.791}}}, "ground_state": {"method": "r²SCAN+rVV10", "program": "dft", "energy_above_hull_meV_per_atom": 71, "magnetic_order": "none"}, "notes_on_the_results": {"notes": ["The remaining notes are on the crystal's structure and ground state.", "The crystal's strongest bonds, judged by their lengths, formed layers before its relaxation, and now form a three-dimensional network.", "In r²SCAN+rVV10, a gap as narrow as this crystal's is often half the real one, or less."]}, "run_times": {"this_property": ["r²SCAN+rVV10 single point with electric field gradients (13 atoms, 100 k-points): 34 s on 4 vCPUs (Intel Xeon)."]}}